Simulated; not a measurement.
{"title": "H₂O breaking the last Si–O back bond of (*O)SiF(CH₃)₂, on α-cristobalite SiO₂(101) with 4.9 single silanols per nm²", "sort": "cleavage of the last back bond", "process": "chemical etching, by neutral molecules or atoms in a vacuum, with no ions, light or solvent", "equation": "(*O)SiF(CH₃)₂ + H₂O(g) → *OH + SiF(CH₃)₂(OH)(g)", "notation": "A star marks an atom that is bound to the rest of the solid, a dot a dangling bond, and (g) one molecule or atom in the gas.", "surface": "α-cristobalite SiO₂(101) with 4.9 single silanols per nm². In place of one OH, a further Si atom with CH₃, CH₃ and F was bound to the surface through O.", "molecules": ["H₂O, water"], "series": [{"series": "A molecule breaks one of a surface atom's bonds (the proton's relay: none; the surface: α-cristobalite SiO₂(101) with 4.9 single silanols per nm²; the site: 1; the bond: to *O (a back bond); the atom's end groups: F(CH₃)₂; the atom's bonds to the solid: 1; the added atom: Si through O)", "what_changes": "the etchant", "here": "H₂O"}, {"series": "A molecule breaks one of a surface atom's bonds (the etchant: H₂O; the proton's relay: none; the surface: α-cristobalite SiO₂(101) with 4.9 single silanols per nm²; the site: 1; the bond: to *O (a back bond); the atom's bonds to the solid: 1; the added atom: Si through O)", "what_changes": "the atom's end groups", "here": "F(CH₃)₂"}], "method": {"slab": "The slab was cut from the bulk crystal, with two sheets of tetrahedra. Its lowest layers are held at the bulk's places, and their cut bonds are capped with H. Its top was annealed with the learned potential PET-MAD-S 1.6, and r²SCAN+rVV10 then chose among several forms. For this record DFT relaxed all but the 40 held atoms of the slab's 121 (Si₃₃C₂H₂₁O₆₄F), in a periodic cell of 12.86 by 12.86 Å at 99° (1.63 nm²) that is 25 Å high. The cell's sides and the held atoms' places were set beforehand, with our DFT code, another plane-wave PAW code.", "dft": "Plane-wave PAW DFT in VASP 6.6.1, with a cutoff of 500 eV, the Γ point alone, Gaussian smearing of 0.01 eV and a dipole correction. Each gas is one molecule in a box, at the same cutoff. The PAW datasets are VASP's C_GW_new, F_GW_new, H_GW, O_GW_new and Si, whose projectors are applied in real space on slabs. Structures were converged on r²SCAN+rVV10's own forces, to 0.03 eV/Å unless a doubt says otherwise, by our optimiser, in which a learned potential only chooses the next point. Each energy is then a single point from a fresh start, with its total moment held at a whole number. Where a closed shell on a slab had orbitals that polarise easily, or a narrow gap, a start with opposed moments was tried too, and a triplet if that won, if the gap was narrow or, in r²SCAN+rVV10, if one atom had filled and empty levels close together. A molecule with a small gap was tried at other total moments. Other methods began from r²SCAN+rVV10's moments, and on a slab kept an open shell's total. The lowest state is given, and that search can miss a lower one. The values in HSE06-D3(BJ), rev-vdW-DF2 and RPBE are such single points on r²SCAN+rVV10's structures, and not those methods' own minima or saddles. RPBE has no dispersion term, so can put a state that dispersion binds, as it does a large adsorbed molecule, far too high. Short launches in RPBE start each run, seed its spins, and print the charges of r²SCAN+rVV10's orbitals, which they then hold still. Their energies and forces, of which VASP can warn, aren't used. HSE06's exact exchange is on VASP's coarser grid (PRECFOCK = Fast), which by an estimate puts about 1% of such cases off by 0.02 to 0.05 eV, or over 10% of a small value.", "search": "Paths were searched with the potential PET-MAD (PET-MAD-S 1.6, learned from r²SCAN without spin), with D3(BJ) added. From 1 choice of reacting atoms it relaxed 171 poses with the bonds half made, tried to climb from 21 of them to saddles, and drove the bonds from 16 other starts, and found 37 paths, repeats included. 6 of the lowest paths were then tried in DFT. The record gives one that runs downhill from the gas if there is one, and otherwise the lowest, preferring those without side reactions. Each saddle has a negative curvature in DFT, and was followed down on both sides. A lower path, or another reaction altogether, may exist. Any barrier between the gas and the path's start wasn't searched for in DFT. Beside those counts, a second search from 31 new starts, with another learned potential, offered DFT two further paths. The path that is given came from it. The lowest product was also sought by a second search, from new starts.", "clusters": "A value “on a cluster” is the slab's in HSE06-D3(BJ), plus the named method's less HSE06-D3(BJ)'s on C2H11FO2Si2, which is cut from each structure around the reacting atoms, with H on its 3 cut bonds. A gas is its own cluster. Those runs are PySCF's, all-electron and scalar-relativistic (X2C), with density fitting and no counterpoise correction. The functionals are in x2c-TZVPPall with added diffuse functions, and the VV10 and rVV10 terms are evaluated on densities that were converged without them. CCSD(T) is on restricted Hartree–Fock orbitals in x2c-TZVPPall, with a frozen core, and without the empty natural orbitals that MP2 and HSE06 hardly fill. MP2 adds those orbitals and the step to x2c-QZVPPall with diffuse functions, without extrapolating. Whatever the cluster leaves out, such as most of a molecule's binding by dispersion, stays the hybrid's. As a test of the cut, the change from r²SCAN+rVV10 to HSE06-D3(BJ) in the barrier differs by 0.02 eV between cluster and slab, or 1% of that value. In six steps of deposition, ωB97M-V's values on a cluster lay a mean 0.07 eV (6%) from its values on the whole slab in our DFT code, mostly binding more, and 0.19 eV (25%) for one adsorption.", "zero_point_terms": "They are harmonic, from the vibrations of 15 atoms at and around the reacting bonds, with all the others held. DFT's are from central differences of 0.03 Å, which soften the turning of an X–H, so that a free H₂'s or HF's reads up to about 200i cm⁻¹. "}, "known_errors": ["Where 17 saddles from the same search were set against experiments, mostly for small molecules on silicon and metals, r²SCAN+rVV10's energy from the gas was off by 0.38 eV on average (70% of their mean size), and too low in 16. Against seven measured activation energies of eliminations from silanes, halodisilanes and germanes in the gas, r²SCAN+rVV10 with zero-point terms was off by 0.18 eV on average (8%), and missed our mark on the changes between like reactions (0.28 eV off, or about 100% of their mean size). On those molecules ωB97M-V (7%) and CCSD(T) (5%) met our marks. The highest step of one atom's removal didn't predict the measured activation energies of eight whole etches of Si and SiO₂, and missed our mark. Three of those, all by halogens or their atoms, had a stage for which no path to a stable product was found, and the other five were off by 0.8 eV on average (about 80%). These checks, and any counts of repeated searches, are from calculations in our DFT code, another code. The quickest 26 of 28 steps that were searched afresh in both codes had the same sort of outcome, though in one a search found only a part of the path. Their r²SCAN+rVV10 barriers and other energies differed by a mean 0.018 eV (under 2%), and by at most 0.05 eV but for two reaction energies (0.13 and 0.28 eV), whose searches probably found different products. The other 2 weren't compared.", "In a random 44 steps with a whole barrier, a harder search from another seed moved that by a mean 0.04 eV (3%), and lowered no highest saddle by over 0.05 eV, but in two it found only a barrier 0.3 or 0.5 eV (5 or 48%) higher. Of eight with a partial or stray path, it lowered one by 1.05 eV (75% of those barriers' mean). Of 11 with no barrier, it gave a saddle in one. ", "Energies are electronic ones, extrapolated to no smearing, with no zero-point, thermal or entropy terms and no spin–orbit coupling. They hold for this slab and coverage, and the slab's size wasn't varied for this case."], "reacting_bonds": {"mechanism_searched": "The reacting Si atom gains OH, and the O atom from which it parts gains H.", "site_and_mechanism": "directly", "bonds_to_form": ["Si112–O122", "O111–H123"], "bonds_to_break": ["O122–H123", "Si112–O111"]}, "outcome": "One saddle was found on the path.", "values": [{"quantity": "barrier", "definition": "The energy of the saddle less that of the adsorbed complex. The path itself starts 0.05 eV above the latter, and no barrier between those two was calculated.", "eV": {"r²SCAN+rVV10": 1.56, "CCSD(T) on a cluster": 1.72, "HSE06-D3(BJ)": 1.6, "rev-vdW-DF2": 1.45, "RPBE": 1.55, "ωB97M-V on a cluster": 1.63}, "agreement": "The slab's 3 methods with dispersion span 0.15 eV, or 10% of r²SCAN+rVV10's value.", "zero_point_term_to_add_eV": {"r²SCAN+rVV10": -0.03}}, {"quantity": "saddle's energy from the gas", "definition": "The energy of the saddle less that of the reactants apart. It's negative where the saddle lies below the gas's level.", "eV": {"r²SCAN+rVV10": 0.85, "CCSD(T) on a cluster": 1.08, "HSE06-D3(BJ)": 0.96, "rev-vdW-DF2": 0.82, "RPBE": 1.35, "ωB97M-V on a cluster": 0.98}, "agreement": "The slab's 3 methods with dispersion agree on the sign, and span 0.14 eV, or 16% of r²SCAN+rVV10's value. RPBE, without dispersion, has the same sign as r²SCAN+rVV10.", "zero_point_term_to_add_eV": {"r²SCAN+rVV10": 0.06}}, {"quantity": "reverse barrier", "definition": "The energy of the saddle less that of the path's end.", "eV": {"r²SCAN+rVV10": 1.25, "CCSD(T) on a cluster": 1.34, "HSE06-D3(BJ)": 1.27, "rev-vdW-DF2": 1.17, "RPBE": 1.5, "ωB97M-V on a cluster": 1.27}, "agreement": "The slab's 3 methods with dispersion span 0.10 eV, or 8% of r²SCAN+rVV10's value.", "zero_point_term_to_add_eV": {"r²SCAN+rVV10": -0.04}}, {"quantity": "adsorption energy", "definition": "The energy of the adsorbed complex less that of the reactants apart. It's negative where the gas binds, before it reacts. Only places near the reacting sites were searched.", "eV": {"r²SCAN+rVV10": -0.71, "CCSD(T) on a cluster": -0.64, "HSE06-D3(BJ)": -0.65, "rev-vdW-DF2": -0.63, "RPBE": -0.2, "ωB97M-V on a cluster": -0.65}, "agreement": "The slab's 3 methods with dispersion agree on the sign, and span 0.08 eV, or 11% of r²SCAN+rVV10's value. RPBE, without dispersion, has the same sign as r²SCAN+rVV10.", "zero_point_term_to_add_eV": {"r²SCAN+rVV10": 0.09}}, {"quantity": "reaction energy", "definition": "The energy of the products apart less that of the reactants apart. It's negative where the step releases energy. The surface after was relaxed from this path's end, and may not be in its lowest form.", "eV": {"r²SCAN+rVV10": 0.43, "CCSD(T) on a cluster": 0.55, "HSE06-D3(BJ)": 0.53, "rev-vdW-DF2": 0.42, "RPBE": 0.15, "ωB97M-V on a cluster": 0.52}, "agreement": "The slab's 3 methods with dispersion agree on the sign, and span 0.11 eV, or 26% of r²SCAN+rVV10's value. RPBE, without dispersion, has the same sign as r²SCAN+rVV10.", "zero_point_term_to_add_eV": {"r²SCAN+rVV10": 0.03}}, {"quantity": "reaction energy before anything leaves", "definition": "The energy of the path's end less that of the reactants apart.", "eV": {"r²SCAN+rVV10": -0.39, "CCSD(T) on a cluster": -0.26, "HSE06-D3(BJ)": -0.31, "rev-vdW-DF2": -0.35, "RPBE": -0.15, "ωB97M-V on a cluster": -0.3}, "agreement": "The slab's 3 methods with dispersion agree on the sign, and span 0.08 eV, or 21% of r²SCAN+rVV10's value. RPBE, without dispersion, has the same sign as r²SCAN+rVV10.", "zero_point_term_to_add_eV": {"r²SCAN+rVV10": 0.1}}, {"quantity": "desorption energy of what leaves", "definition": "The energy of the products apart less that of the path's end. It includes the surface's relaxation afterwards, and no barrier to it was searched for.", "eV": {"r²SCAN+rVV10": 0.83, "CCSD(T) on a cluster": 0.81, "HSE06-D3(BJ)": 0.84, "rev-vdW-DF2": 0.77, "RPBE": 0.3, "ωB97M-V on a cluster": 0.82}, "agreement": "The slab's 3 methods with dispersion agree on the sign, and span 0.07 eV, or 8% of r²SCAN+rVV10's value. RPBE, without dispersion, has the same sign as r²SCAN+rVV10.", "zero_point_term_to_add_eV": {"r²SCAN+rVV10": -0.07}}], "rate_constants": {"about": "log₁₀ of rates in s⁻¹ over one saddle at one site, by harmonic transition-state theory. Each takes its method's energies, and r²SCAN+rVV10's quantum vibrations of the atoms that the zero-point terms cover, with those under 50 cm⁻¹ raised to that. The spread is that of the methods with dispersion. It isn't the whole error, since tunnelling, other paths, anharmonic motion and the other atoms' entropy are left out. None is given where a barrier is too low for the theory, or from a molecule that the method binds by under 3kT. They haven't been checked against measurements, and aren't rates of growth or etching.", "tables": [{"of": "From the gas over the saddle. It's for a free site and an ideal gas at 1 Torr, and holds while adsorbed molecules mostly desorb again. None is given where they would mostly fill the site.", "rates": [{"celsius": 25, "log10_per_second": {"r²SCAN+rVV10": null, "CCSD(T) on a cluster": -16.9, "HSE06-D3(BJ)": -14.8, "rev-vdW-DF2": -12.5, "RPBE": -21.4, "ωB97M-V on a cluster": -15.2}}, {"celsius": 250, "log10_per_second": {"r²SCAN+rVV10": -6.7, "CCSD(T) on a cluster": -8.9, "HSE06-D3(BJ)": -7.7, "rev-vdW-DF2": -6.4, "RPBE": -11.5, "ωB97M-V on a cluster": -8.0}, "spread_in_decades": 2.5}, {"celsius": 600, "log10_per_second": {"r²SCAN+rVV10": -3.3, "CCSD(T) on a cluster": -4.6, "HSE06-D3(BJ)": -3.9, "rev-vdW-DF2": -3.1, "RPBE": -6.1, "ωB97M-V on a cluster": -4.0}, "spread_in_decades": 1.5}]}, {"of": "From the adsorbed complex over the saddle. The molecule can desorb instead, so this doesn't rank gases by how readily they react.", "rates": [{"celsius": 25, "log10_per_second": {"r²SCAN+rVV10": -13.5, "CCSD(T) on a cluster": -16.2, "HSE06-D3(BJ)": -14.2, "rev-vdW-DF2": -11.6, "RPBE": -13.2, "ωB97M-V on a cluster": -14.6}, "spread_in_decades": 4.6}, {"celsius": 250, "log10_per_second": {"r²SCAN+rVV10": -2.5, "CCSD(T) on a cluster": -4.1, "HSE06-D3(BJ)": -2.9, "rev-vdW-DF2": -1.5, "RPBE": null, "ωB97M-V on a cluster": -3.2}, "spread_in_decades": 2.6}, {"celsius": 600, "log10_per_second": {"r²SCAN+rVV10": 3.2, "CCSD(T) on a cluster": 2.3, "HSE06-D3(BJ)": 3.0, "rev-vdW-DF2": 3.9, "RPBE": null, "ωB97M-V on a cluster": 2.8}, "spread_in_decades": 1.6}]}, {"of": "Backwards from the path's end over the saddle. The molecule can desorb instead, so this doesn't rank gases by how readily they react.", "rates": [{"celsius": 25, "log10_per_second": {"r²SCAN+rVV10": -8.2, "CCSD(T) on a cluster": -9.8, "HSE06-D3(BJ)": -8.5, "rev-vdW-DF2": -6.9, "RPBE": -12.4, "ωB97M-V on a cluster": -8.6}, "spread_in_decades": 2.9}, {"celsius": 250, "log10_per_second": {"r²SCAN+rVV10": 0.6, "CCSD(T) on a cluster": -0.3, "HSE06-D3(BJ)": 0.4, "rev-vdW-DF2": 1.3, "RPBE": -1.8, "ωB97M-V on a cluster": 0.3}, "spread_in_decades": 1.6}, {"celsius": 600, "log10_per_second": {"r²SCAN+rVV10": 5.2, "CCSD(T) on a cluster": 4.7, "HSE06-D3(BJ)": 5.1, "rev-vdW-DF2": 5.6, "RPBE": 3.8, "ωB97M-V on a cluster": 5.1}, "spread_in_decades": 0.9}]}]}, "notes": ["A separate search over sites and conformers found no product of this equation alone that lies more than 0.05 eV below this path's."], "states": {"about": "All of these are r²SCAN+rVV10's, unless a key names another method. An atom's number is its place in the cell, and a bonded neighbour is any atom within about 1.3 times the sum of the covalent radii, which at a saddle can be a mere contact. Energies count from the surface before the step, with any arriving gas far away. An imaginary wavenumber is from DFT's curvature along a direction that the optimiser's model gave, so its size is roughly a lower limit. Stiff vibrations are the harmonic ones above 1300 cm⁻¹, of the atoms around the reacting bonds alone. A slab's gap and edges are those of the whole thin slab at its k-points, surface states and underside included, so they aren't the material's own. Where a molecule has no bound empty level, its LUMO is a state of its box. The dipole is the whole cell's, and is positive where its positive end is on top. Bader's charges are from VASP's smooth valence density, in basins that critic2 found, and in tests lay up to 0.23 e from those of our DFT code (about 6% of Si's, and 10% of H's). ", "in_order": [{"state": "the surface before the step", "is": "a minimum", "lengths_Å": {"Si112–O111": 1.62}, "bonded_neighbours_Å": {"O111": "Si81 1.61, Si112 1.62", "Si112": "F121 1.62, O111 1.62, C113 1.84, C117 1.84"}, "bader_charges_e": {"O111": -1.63, "Si112": 3.02}, "gap_eV": {"r²SCAN+rVV10": 6.45, "HSE06-D3(BJ)": 7.3}, "band_edges_from_the_vacuum_eV": {"r²SCAN+rVV10": {"highest_filled": -7.69, "lowest_empty": -1.24}, "HSE06-D3(BJ)": {"highest_filled": -8.4, "lowest_empty": -1.1}}, "dipole_e_Å": 0.22, "angles_deg": {"Si112–O111–Si81": 149}}, {"state": "the arriving gas", "is": "a molecule of H₂O", "lengths_Å": {"O122–H123": 0.96}, "stiff_vibrations_per_cm": [1629, 3778, 3882], "bonded_neighbours_Å": {"O122": "H123 0.96, H124 0.96", "H123": "O122 0.96"}, "bader_charges_e": {"O122": -1.25, "H123": 0.62}, "homo_lumo_gap_eV": {"r²SCAN+rVV10": 7.19, "HSE06-D3(BJ)": 7.95}}, {"state": "the adsorbed complex", "is": "a minimum off the path, the lowest that was found with the gas whole, which may lie at another site", "energy_eV": -0.71, "lengths_Å": {"O122–H123": 0.98, "O122–H102": 1.72, "H123–O97": 1.89}, "bonded_neighbours_Å": {"O97": "H101 0.97, Si73 1.63", "H102": "O98 0.99", "O122": "H124 0.96, H123 0.98", "H123": "O122 0.98"}, "bader_charges_e": {"O97": -1.51, "H102": 0.69, "O122": -1.29, "H123": 0.67, "sum over the atoms from the gas": 0.02}, "gap_eV": {"r²SCAN+rVV10": 6.31, "HSE06-D3(BJ)": 7.15}, "dipole_e_Å": 0.21}, {"state": "the path's start", "is": "a minimum", "energy_eV": -0.66, "lengths_Å": {"Si112–O122": 3.46, "O111–H123": 1.89, "O122–H123": 0.97, "Si112–O111": 1.66}}, {"state": "the saddle", "is": "a saddle", "energy_eV": 0.85, "lengths_Å": {"Si112–O122": 1.82, "O111–H123": 1.41, "O122–H123": 1.06, "Si112–O111": 2.07}, "angles_deg": {"H123–O122–Si112": 87, "O111–Si112–O122": 71, "O122–H123–O111": 132, "Si112–O111–H123": 70}, "imaginary_wavenumber_per_cm": 281, "bonded_neighbours_Å": {"O111": "Si81 1.58, Si112 2.07", "Si112": "F121 1.64, O122 1.82, O111 2.07, C113 1.85, C117 1.85", "O122": "H124 0.99, H123 1.06, Si112 1.82", "H123": "O122 1.06"}, "bader_charges_e": {"O111": -1.56, "Si112": 2.99, "O122": -1.44, "H123": 0.67}, "gap_eV": {"r²SCAN+rVV10": 5.72, "HSE06-D3(BJ)": 6.66}, "dipole_e_Å": -0.2}, {"state": "the path's end", "is": "a minimum", "energy_eV": -0.39, "lengths_Å": {"Si112–O122": 1.66, "O111–H123": 0.97, "O122–H123": 1.83, "Si112–O111": 3.5}, "bonded_neighbours_Å": {"O111": "H123 0.97, Si81 1.61", "Si112": "F121 1.60, O122 1.66, C117 1.84, C113 1.84", "O122": "H124 0.98, Si112 1.66", "H123": "O111 0.97"}, "bader_charges_e": {"O111": -1.5, "Si112": 3.02, "O122": -1.48, "H123": 0.69}, "gap_eV": {"r²SCAN+rVV10": 6.5, "HSE06-D3(BJ)": 7.36}, "dipole_e_Å": 0.09}, {"state": "the surface after the step", "is": "a minimum", "lengths_Å": {"O111–H123": 0.97}, "stiff_vibrations_per_cm": [3764], "bonded_neighbours_Å": {"O111": "H123 0.97, Si81 1.63", "H123": "O111 0.97"}, "bader_charges_e": {"O111": -1.48, "H123": 0.68}, "gap_eV": {"r²SCAN+rVV10": 6.72, "HSE06-D3(BJ)": 7.76}, "band_edges_from_the_vacuum_eV": {"r²SCAN+rVV10": {"highest_filled": -8.33, "lowest_empty": -1.61}, "HSE06-D3(BJ)": {"highest_filled": -9.22, "lowest_empty": -1.45}}, "dipole_e_Å": -0.12}, {"state": "the leaving gas", "is": "a molecule of SiC₂H₇OF", "lengths_Å": {"Si112–O122": 1.64}, "bonded_neighbours_Å": {"Si112": "F121 1.61, O122 1.64, C113 1.84, C117 1.85", "O122": "H124 0.96, Si112 1.64"}, "bader_charges_e": {"Si112": 3.03, "O122": -1.45}, "homo_lumo_gap_eV": {"r²SCAN+rVV10": 7.14, "HSE06-D3(BJ)": 7.54}}]}, "structures": {"about": "Positions in Å of the reacting groups and the atoms that hold them, with the vacuum along +z. The minima and saddles are r²SCAN+rVV10's. The slab is periodic in its plane, so two bonded atoms may be printed a cell apart.", "the path's start": "Si81 5.13 12.31 12.80; O111 5.10 11.70 14.31; Si112 6.18 11.37 15.52; C113 7.87 12.02 15.19; H114 7.92 13.10 15.30; H115 8.57 11.57 15.91; H116 8.22 11.76 14.19; C117 5.43 11.90 17.11; H118 6.09 11.66 17.95; H119 5.26 12.98 17.12; H120 4.48 11.40 17.28; F121 6.26 9.76 15.52; O122 3.02 9.99 15.29; H123 3.70 10.58 14.94; H124 3.26 9.13 14.93", "the saddle": "Si81 5.05 12.37 12.81; O111 4.79 11.63 14.18; Si112 4.80 10.99 16.15; C113 6.64 10.94 16.06; H114 7.04 11.83 15.56; H115 7.07 10.84 17.06; H116 6.98 10.08 15.47; C117 3.82 12.49 16.60; H118 3.71 12.58 17.69; H119 4.28 13.40 16.20; H120 2.81 12.42 16.17; F121 4.57 10.03 17.46; O122 3.79 9.84 15.15; H123 4.00 10.47 14.32; H124 4.23 8.98 14.94", "the path's end": "Si81 5.07 12.33 12.81; O111 5.00 11.72 14.30; Si112 3.62 9.80 16.88; C113 5.43 9.62 17.18; H114 5.99 10.38 16.62; H115 5.67 9.72 18.24; H116 5.78 8.63 16.85; C117 2.84 11.36 17.46; H118 2.97 11.50 18.54; H119 3.30 12.23 16.96; H120 1.77 11.37 17.24; F121 2.87 8.56 17.57; O122 3.31 9.72 15.25; H123 4.31 11.07 14.52; H124 3.79 9.03 14.75"}, "run_times": ["relaxations with the learned potential PET-MAD and D3(BJ) (121 atoms): 168 s on 8 vCPUs (Intel Xeon).", "search for the step's paths with the learned potential PET-MAD and D3(BJ) (124 atoms): 2,752 s on 16 vCPUs (AMD EPYC).", "starts for a second search with the learned potential PET-MAD and D3(BJ) (124 atoms): 528 s on 8 vCPUs (AMD EPYC).", "searches for saddles and their ends with a learned potential, and not DFT (124 atoms): 51 s on one shared H100.", "single points on a second search's paths with the learned potential PET-MAD and D3(BJ) (124 atoms): 297 s on 4 vCPUs (AMD EPYC).", "search for the lowest product with the learned potential PET-MAD and D3(BJ) (124 atoms): 308 s on 16 vCPUs (AMD EPYC).", "first guesses at the step's saddles with the learned potential PET-MAD and D3(BJ) (124 atoms): 405 s on 16 vCPUs (AMD EPYC).", "relaxations with a learned potential, and not DFT (112 atoms): 20 s on one shared H100.", "checks of the proposed structures with the learned potential PET-MAD and D3(BJ) (124 atoms): 67 s on 8 vCPUs (Intel Xeon).", "single points of a molecule or a capped cluster in HSE06-D3(BJ), ωB97M-V, r²SCAN+rVV10, in a triple-zeta basis, in PySCF, 7 runs (3 to 18 atoms): 12 to 174 s each on 8 vCPUs (AMD EPYC).", "CCSD(T) of a molecule or a capped cluster in a triple-zeta basis, with MP2 in a quadruple-zeta one, in PySCF, 4 runs (3 to 15 atoms): 6 to 218 s each on 8 vCPUs (AMD EPYC).", "CCSD(T) of a molecule or a capped cluster in a triple-zeta basis, with MP2 in a quadruple-zeta one, in PySCF, 3 runs (18 atoms): 212 to 422 s each on 16 vCPUs (AMD EPYC)."]}